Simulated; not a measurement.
{"formula": "Ba2YInSe5", "space_group": "Cmc2_1", "property": "dielectric response", "method": {"name": "r²SCAN perturbation theory for the field, and r²SCAN+rVV10 finite displacements for the vibrations, at 0 K", "program": "dft", "known_error": "In our tests against measurements, in r²SCAN, electronic permittivities of main-group and closed-shell compounds were typically 4% too high (65 crystals), and static ones under 20 were 4% off (85, mostly measured at room temperature)."}, "notes": ["The indices and the reflectance, at normal incidence, hold well below the gap and above the vibrations, and the polarisability is by Clausius and Mossotti's relation. A single permittivity is a mean over directions, and the single index and the reflectance follow from the mean electronic permittivity. The principal indices are listed lowest first, and the birefringence is their spread.", "Tensors have x along a and y in the plane of a and b, and a Born tensor is that of the atom at its site's listed position, with a row for each direction of the field. An element's sites are numbered in the structure's order.", "The listed frequencies are harmonic, at Γ and transverse, with each degenerate set given once. Stability away from Γ wasn't calculated.", "The static permittivity is for a cell that keeps its shape, so it leaves out any part from a piezoelectric strain.", "The remaining notes are on the crystal's structure and ground state.", "The gap in r²SCAN+rVV10 is typically 20 to 30% too narrow, by our tests."], "structure": {"cell": {"a": 4.27, "b": 18.811, "c": 13.322}, "sites": [["Ba", "4a", 0, 0.1172, 0], ["Ba", "4a", 0, 0.1325, 0.3679], ["Y", "4a", 0, 0.2107, 0.6639], ["In", "4a", 0, 0.4482, 0.2449], ["Se", "4a", 0, 0.05, 0.6314], ["Se", "4a", 0, 0.291, 0.0238], ["Se", "4a", 0, 0.3129, 0.3127], ["Se", "4a", 0, 0.3568, 0.6813], ["Se", "4a", 0, 0.4948, 0.9163]], "relaxed_in": "r²SCAN+rVV10", "starting_structure": "a measured one from the Crystallography Open Database"}, "values": {"static_permittivity": 13.0, "electronic_permittivity": 6.1, "ionic_permittivity": 6.9, "refractive_index": 2.47, "principal_refractive_indices": [2.429, 2.459, 2.52], "birefringence": 0.091, "reflectance_below_the_gap": 0.179, "electronic_polarisability_Å3_per_formula_unit": 40.2, "static_permittivity_tensor": [[13.4, 0, 0], [0, 13.1, 0], [0, 0, 12.5]], "electronic_permittivity_tensor": [[6.35, 0, 0], [0, 5.9, 0], [0, 0, 6.05]], "born_charges_e": [{"site": "Ba1", "mean": 2.66, "tensor": [[2.47, 0, 0], [0, 2.65, 0.39], [0, 0.32, 2.87]]}, {"site": "Ba2", "mean": 2.77, "tensor": [[2.68, 0, 0], [0, 2.74, -0.39], [0, 0.03, 2.9]]}, {"site": "Y", "mean": 3.48, "tensor": [[4.33, 0, 0], [0, 3.47, -0.21], [0, -0.23, 2.63]]}, {"site": "In", "mean": 2.76, "tensor": [[2.99, 0, 0], [0, 2.83, 0.15], [0, 0.25, 2.45]]}, {"site": "Se1", "mean": -2.08, "tensor": [[-2.67, 0, 0], [0, -2.02, -0.06], [0, 0.1, -1.53]]}, {"site": "Se2", "mean": -2.57, "tensor": [[-3.28, 0, 0], [0, -1.84, 0.01], [0, 0.03, -2.6]]}, {"site": "Se3", "mean": -2.4, "tensor": [[-2.52, 0, 0], [0, -2.49, -0.01], [0, -0.08, -2.18]]}, {"site": "Se4", "mean": -2.5, "tensor": [[-2.14, 0, 0], [0, -2.94, -0.03], [0, -0.11, -2.43]]}, {"site": "Se5", "mean": -2.12, "tensor": [[-1.87, 0, 0], [0, -2.4, 0.06], [0, 0.06, -2.09]]}], "infrared_active_frequencies_cm-1": [38, 43, 49, 57, 59, 60, 68, 71, 71, 72, 79, 80, 82, 89, 98, 103, 105, 113, 115, 118, 118, 122, 123, 123, 134, 136, 142, 146, 153, 160, 161, 168, 171, 172, 174, 189, 191, 193, 198, 211, 238, 250], "permittivity_that_each_adds": [0.32, 0.0, 0.03, 0.01, 0.12, 0.03, 0.0, 0.04, 0.27, 0.17, 0.0, 0.16, 0.54, 0.01, 0.18, 0.02, 0.0, 0.0, 0.11, 0.19, 0.14, 0.77, 0.15, 0.02, 0.41, 0.39, 0.53, 0.07, 1.15, 0.0, 0.14, 0.02, 0.05, 0.01, 0.0, 0.07, 0.3, 0.16, 0.19, 0.01, 0.11, 0.0], "other_optical_frequencies_cm-1": [47, 56, 63, 73, 110, 116, 122, 154, 198], "highest_polar_longitudinal_frequency_cm-1": 250}, "ground_state": {"method": "r²SCAN+rVV10", "program": "dft", "energy_above_hull_meV_per_atom": 0, "magnetic_order": "none"}, "notes_on_the_results": {"notes": ["Of the 6.90 that the ions add to the mean permittivity, 1.15 comes from the vibration at 153 cm⁻¹ (kinetic energy 59% Se and 39% Y) and 0.77 from that at 122 cm⁻¹ (68% Se and 32% Ba). The lowest vibration that adds 0.1 or more is at 38 cm⁻¹ (51% Se, 25% Ba, 13% In and 12% Y), and adds 0.32. The polar vibrations' mean frequency, weighted by what each adds and taken over inverse squares, is 96 cm⁻¹.", "The lowest optical vibration's kinetic energy is 51% Se, 25% Ba, 13% In and 12% Y, and the highest one's 50% Se and 48% In."]}, "run_times": {"this_property": ["r²SCAN+rVV10 finite-difference Γ-point phonons with their ground state (18 atoms, 40 k-points): 5.8 min on 16 vCPUs (AMD EPYC).", "r²SCAN DFPT permittivity and Born charges with their ground state (18 atoms, 40 k-points, further k-points of its own for the field's response): 90 s on 16 vCPUs (AMD EPYC).", "Together these used 1.9 vCPU-hours."]}}